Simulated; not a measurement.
{"formula": "TiPd14In", "space_group": "P4/mmm", "property": "Bader charges", "method": {"name": "r²SCAN, with Bader's analysis of the density", "program": "our DFT code", "known_error": "In our tests on over 100 crystals, our DFT code's and VASP's mean charges of an element differed by 0.01 e in the median, and by about 0.3 e at most, in perchlorates, where our DFT code's match a calculation with all the electrons."}, "notes": ["Sites are numbered by element in the order of the structure's list, and are given only where an element's atoms differ by 0.05 e or more.", "A Bader charge is not an oxidation state: in a salt it's usually smaller, and in an alloy it also counts how the atoms share the space.", "Our own script averages the atoms' charges, and gives any maximum of the density on a bond between two like atoms of a non-metal or metalloid to those atoms.", "Electrons between the atoms, as in an electride, count as an atom's unless the density has a maximum there."], "values": {"mean_charges_e": {"Ti": 1.62, "Pd": -0.18, "In": 0.89}, "charges_of_unlike_sites_e": {"Pd1": -0.01, "Pd2": -0.06, "Pd3": -0.06, "Pd4": -0.32, "Pd5": -0.21}, "mean_basin_volumes_Å3": {"Ti": 9.5, "Pd": 15.7, "In": 13.8}}, "structure": {"cell": {"a": 5.598, "c": 7.739}, "sites": [["Ti", "1a", 0, 0, 0], ["Pd", "1b", 0, 0, 0.5], ["Pd", "1d", 0.5, 0.5, 0.5], ["Pd", "2e", 0, 0.5, 0.5], ["Pd", "2f", 0, 0.5, 0], ["Pd", "8r", 0.2455, 0.2455, 0.2466], ["In", "1c", 0.5, 0.5, 0]], "relaxed_in": "r²SCAN", "starting_structure": "a calculated one from the Alexandria database"}, "ground_state": {"method": "r²SCAN", "program": "our DFT code", "energy_above_hull_meV_per_atom": 31, "magnetic_order": "none"}, "run_times": {"this_property": ["Our DFT code, r²SCAN single point with Bader charges (16 atoms, 864 k-points): 56 s on 16 vCPUs (Intel Xeon)."]}}